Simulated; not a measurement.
{"material": "amorphous SiO₂/largely crystalline HfO₂ with an oxide layer of 75% Ca and 25% Sc", "family": "dipole layers between amorphous silica and largely crystalline hafnia", "design": {"dopant": "Ca", "codopant": "Sc", "share": 25}, "added_cations_1e14_per_cm2": {"Ca": 5.44, "Sc": 1.81}, "method": "Learned potentials made this structure. NEP89 quenched the two films, and PET-MAD relaxed them, and then, with every mass set to 25 u, melted the middle of the stack at 5000 K, held it at 3200 K for 4.5 ps, cooled it to 1400 K in 9 ps and then to 100 K, and relaxed it. r²SCAN at 500 eV (PAW, Γ point, dipole correction) then relaxed it for up to 12 steps, towards 0.12 eV/Å. Atoms tagged 0 stayed where the potentials put them, and those tagged 2 moved as one body. The undoped stacks' and crystalline oxides' values were calculated beforehand in the DFT code, with the same PAW files. A threshold shift is the vacuum step of a blank, which is the same stack with a layer of HfO₂, less this stack's.", "check_against_measurements": "This method missed its check: for six elements, differences between mean shifts were 0.32 V off, where 0.25 was allowed and predicting no change gives 0.44. That supports a large change's direction, and not its size. The other quantities are unchecked. No measured shift was compared for Ca. Measured with Sc alone, in other stacks: −0.05 V for a whole film of its oxide, with fixed charge taken out (Adachi et al., ECS Transactions 11(4), 157, 2007).", "limits": "There is no silicon channel, gate metal or fixed charge, and the layer was put at the interface by hand. The potentials have no explicit long-range electrostatics. PET-MAD's energies favour large dipoles more than r²SCAN's do, so it probably exaggerates differences between layers. The slab's free faces can set its gap. The melt's height is fixed by an assumed volume for each oxide, which the added thickness mostly repeats.", "note": "This is one small glass. Its step scatters from glass to glass by 0.6 to 1.2 V, depending on the layer, so only the mean of many is a prediction. A state's shares are as the DFT code divides it among the atoms, and another division would give other shares.", "zero_of_the_shifts": "The blank only adds HfO₂ to HfO₂, which should shift nothing, yet its vacuum step lies 0.26 ± 0.05 V from that of the stack with no layer, for an unknown cause. So the zero of these shifts is unsure by about that much, and those from the blank were mostly more negative than the measured ones.", "threshold_shift_of_all_cells_V": {"mean": -0.64, "standard_error": 0.078, "cells": 128, "mean_from_the_stack_with_no_layer": -0.376}, "r2SCAN": {"vacuum_step_hafnia_less_silica_eV": -1.759, "slab_gap_eV": 3.895, "highest_filled_state_shares": {"O": 0.94, "Si": 0.03, "Hf": 0.01, "Ca": 0.01, "Sc": 0.01}, "lowest_empty_state_shares": {"O": 0.4, "Si": 0.0, "Hf": 0.6, "Ca": 0.0, "Sc": 0.0}, "threshold_shift_V": 0.132, "largest_force_left_eV_per_angstrom": 0.114, "dopants": {"Ca": {"effective_coordination_number": 5.12, "oxygen_bond_angstrom": 2.388, "share_of_its_oxygens_on_Si": 0.73, "share_of_its_oxygens_on_Hf": 0.46}, "Sc": {"effective_coordination_number": 5.33, "oxygen_bond_angstrom": 2.073, "share_of_its_oxygens_on_Si": 0.45, "share_of_its_oxygens_on_Hf": 0.64}}, "Si_O_Si_bridges": 40, "oxygens_on_one_Si": 16, "O_O_bonds": 0}, "structure_from_the_learned_potentials": {"cell_angstrom": [10.5, 10.5, 29.0], "elements": "O O O Si O Si Si Si O O O O O O Si O Si Si O O O O O O Si O Si O O Si Si Si O Si O O O Si Si O O O O O O O O Si O O O Si O Si O O O O O O Si O Si O Si O Si O Si O Si O O O O O O O Hf O O O O O O Hf Hf Hf O Hf O Hf O O Hf O O O O O O O O O O Hf O O Hf O O O O Hf O Hf Hf O O O O Hf O Hf O O Hf O O O Hf Hf O O Hf Hf Hf Hf O Hf Hf O O Hf Ca O O Ca Ca O Sc O Ca O O Ca O Sc O O Ca", "tags": "10100011111111100111100011000101010111110011101110101110000000100111000011211211212212221111122212121121122211221111222221211221111121222221222111111111111111111", "positions_angstrom": [[5.154, 7.994, 11.775], [4.009, 0.845, 5.97], [0.672, 0.764, 11.839], [4.506, 9.771, 6.085], [3.148, 3.468, 6.438], [2.521, 4.906, 7.034], [3.354, 4.962, 9.99], [9.015, 2.989, 9.465], [5.801, 10.293, 13.262], [8.591, 4.938, 12.375], [10.15, 9.182, 13.21], [1.109, 10.389, 15.67], [1.951, 4.825, 10.821], [7.686, 8.278, 12.084], [2.472, 9.568, 16.017], [4.399, 2.02, 8.33], [7.486, 9.611, 6.277], [4.017, 2.147, 9.955], [5.381, 4.294, 14.773], [3.202, 10.441, 12.828], [8.557, 0.193, 11.54], [7.993, 0.663, 6.135], [10.472, 0.589, 6.52], [8.596, 8.468, 5.862], [4.622, 0.662, 12.586], [6.608, 5.811, 10.808], [9.773, 7.464, 6.418], [3.448, 8.718, 5.374], [9.188, 4.302, 8.548], [4.243, 5.421, 14.451], [3.411, 1.947, 7.033], [7.326, 4.506, 11.482], [0.634, 7.739, 5.529], [1.09, 2.177, 11.175], [2.069, 1.305, 7.691], [3.258, 5.106, 15.737], [0.918, 5.821, 13.174], [7.776, 9.385, 10.895], [1.872, 4.75, 12.464], [7.75, 3.336, 10.393], [2.666, 6.396, 6.326], [0.243, 10.16, 8.916], [8.839, 8.647, 9.934], [4.305, 3.697, 10.306], [10.337, 2.777, 10.386], [9.349, 5.873, 6.346], [6.386, 9.698, 10.065], [9.831, 0.162, 12.573], [0.75, 7.937, 10.505], [8.902, 1.745, 8.414], [4.775, 1.181, 11.014], [9.834, 4.478, 7.059], [3.955, 6.283, 10.625], [5.86, 3.106, 13.768], [2.407, 1.979, 10.279], [1.863, 9.152, 7.214], [10.144, 7.732, 7.995], [6.03, 9.548, 5.504], [9.42, 3.087, 6.254], [0.948, 4.583, 7.208], [9.185, 1.55, 6.814], [3.348, 5.159, 8.391], [5.442, 6.927, 10.601], [7.209, 9.273, 7.84], [2.166, 7.961, 6.1], [2.534, 8.251, 15.11], [10.365, 8.606, 9.367], [4.586, 2.059, 13.533], [1.078, 0.036, 7.576], [4.611, 9.432, 7.683], [5.838, 8.989, 8.638], [5.655, 7.423, 9.026], [8.563, 2.858, 18.456], [7.667, 9.108, 14.869], [1.592, 4.297, 23.573], [0.361, 7.706, 19.945], [7.944, 8.087, 18.959], [4.03, 0.788, 23.623], [9.679, 0.992, 18.273], [6.082, 4.231, 19.821], [1.627, 2.55, 21.617], [9.97, 7.886, 16.188], [1.59, 0.797, 23.57], [6.843, 7.792, 23.574], [0.467, 0.872, 20.002], [5.468, 4.291, 22.1], [0.22, 4.294, 22.098], [8.136, 6.04, 23.198], [2.894, 0.736, 19.389], [6.839, 2.361, 19.363], [5.525, 6.055, 17.914], [1.827, 6.112, 19.529], [6.178, 3.773, 12.35], [4.033, 4.29, 23.624], [5.468, 0.789, 22.101], [9.281, 0.793, 23.626], [5.438, 9.557, 17.94], [1.629, 9.542, 21.616], [3.661, 0.274, 15.93], [9.284, 4.292, 23.624], [10.496, 9.565, 18.27], [2.9, 7.916, 19.83], [9.6, 2.545, 21.808], [0.605, 2.484, 17.922], [0.544, 6.054, 17.914], [8.134, 9.54, 23.199], [9.604, 9.545, 21.81], [4.351, 2.54, 21.81], [6.718, 9.578, 19.512], [8.83, 0.464, 16.56], [6.878, 6.043, 21.615], [9.602, 6.042, 21.805], [2.995, 6.356, 17.849], [9.581, 9.623, 15.213], [5.642, 7.769, 19.98], [9.937, 4.266, 17.872], [8.133, 2.542, 23.201], [4.353, 9.539, 21.808], [6.879, 9.536, 21.617], [6.843, 4.294, 23.571], [1.592, 7.791, 23.567], [4.238, 0.818, 17.852], [1.629, 6.039, 21.612], [9.718, 7.626, 18.158], [0.52, 4.289, 19.889], [4.353, 6.04, 21.808], [0.217, 0.796, 22.1], [5.557, 0.814, 19.978], [3.366, 2.699, 17.759], [7.136, 2.434, 14.435], [1.642, 9.559, 19.496], [1.937, 2.624, 19.438], [9.284, 7.79, 23.62], [8.078, 0.569, 19.437], [0.22, 7.791, 22.096], [5.471, 7.789, 22.101], [2.884, 6.039, 23.196], [2.883, 2.542, 23.199], [4.033, 7.789, 23.624], [6.854, 6.113, 19.405], [2.884, 9.538, 23.198], [6.876, 2.54, 21.618], [6.84, 0.791, 23.571], [4.021, 4.68, 17.608], [9.724, 7.054, 11.987], [8.558, 5.704, 18.472], [3.06, 4.434, 19.472], [3.016, 8.141, 12.722], [9.161, 3.404, 14.101], [2.704, 9.244, 17.644], [6.307, 8.354, 13.496], [1.38, 3.124, 12.576], [6.707, 0.564, 15.521], [3.344, 4.942, 13.142], [9.674, 1.059, 13.919], [2.106, 1.347, 14.183], [10.069, 4.384, 15.945], [4.246, 7.844, 18.347], [4.873, 6.876, 14.232], [5.936, 1.892, 17.618], [1.156, 6.291, 15.592]]}, "structure_after_r2SCAN": {"cell_angstrom": [10.5, 10.5, 29.0], "elements": "O O O Si O Si Si Si O O O O O O Si O Si Si O O O O O O Si O Si O O Si Si Si O Si O O O Si Si O O O O O O O O Si O O O Si O Si O O O O O O Si O Si O Si O Si O Si O Si O O O O O O O Hf O O O O O O Hf Hf Hf O Hf O Hf O O Hf O O O O O O O O O O Hf O O Hf O O O O Hf O Hf Hf O O O O Hf O Hf O O Hf O O O Hf Hf O O Hf Hf Hf Hf O Hf Hf O O Hf Ca O O Ca Ca O Sc O Ca O O Ca O Sc O O Ca", "tags": "10100011111111100111100011000101010111110011101110101110000000100111000011211211212212221111122212121121122211221111222221211221111121222221222111111111111111111", "positions_angstrom": [[4.898, 8.083, 11.638], [4.009, 0.845, 5.97], [0.548, 0.703, 11.681], [4.506, 9.771, 6.085], [3.148, 3.468, 6.438], [2.521, 4.906, 7.034], [3.257, 4.938, 9.969], [8.908, 3.0, 9.443], [5.547, 10.239, 13.198], [8.436, 4.909, 12.239], [9.934, 9.145, 13.005], [0.791, 10.29, 15.394], [1.8, 4.784, 10.678], [7.482, 8.217, 11.975], [2.14, 9.445, 15.68], [4.399, 2.02, 8.33], [7.486, 9.611, 6.277], [3.924, 2.141, 9.924], [5.125, 4.212, 14.701], [2.949, 10.454, 12.668], [8.4, 0.206, 11.426], [7.993, 0.663, 6.135], [10.472, 0.589, 6.52], [8.596, 8.468, 5.862], [4.397, 0.617, 12.503], [6.377, 5.787, 10.829], [9.773, 7.464, 6.418], [3.448, 8.718, 5.374], [9.188, 4.302, 8.548], [4.028, 5.354, 14.272], [3.411, 1.947, 7.033], [7.141, 4.471, 11.401], [0.634, 7.739, 5.529], [0.975, 2.144, 11.09], [2.069, 1.305, 7.691], [2.936, 5.006, 15.459], [0.753, 5.787, 12.978], [7.681, 9.355, 10.846], [1.714, 4.703, 12.317], [7.566, 3.348, 10.263], [2.666, 6.396, 6.326], [0.243, 10.16, 8.916], [8.834, 8.614, 9.962], [4.2, 3.682, 10.328], [10.174, 2.795, 10.43], [9.349, 5.873, 6.346], [6.32, 9.731, 10.026], [9.697, 0.15, 12.411], [0.76, 7.966, 10.505], [8.902, 1.745, 8.414], [4.65, 1.14, 10.955], [9.834, 4.478, 7.059], [3.787, 6.304, 10.568], [5.645, 3.03, 13.714], [2.297, 1.987, 10.195], [1.863, 9.152, 7.214], [10.144, 7.732, 7.995], [6.03, 9.548, 5.504], [9.42, 3.087, 6.254], [0.948, 4.583, 7.208], [9.185, 1.55, 6.814], [3.348, 5.159, 8.391], [5.276, 6.949, 10.561], [7.209, 9.273, 7.84], [2.166, 7.961, 6.1], [2.23, 8.144, 14.767], [10.353, 8.616, 9.359], [4.36, 2.015, 13.447], [1.078, 0.036, 7.576], [4.611, 9.432, 7.683], [5.838, 8.989, 8.638], [5.655, 7.423, 9.026], [8.102, 2.777, 18.121], [7.388, 9.003, 14.692], [1.079, 4.191, 23.194], [-0.123, 7.601, 19.58], [7.464, 7.978, 18.57], [3.518, 0.682, 23.244], [9.217, 0.922, 17.961], [5.568, 4.141, 19.413], [1.114, 2.444, 21.237], [9.645, 7.769, 15.861], [1.078, 0.691, 23.19], [6.331, 7.686, 23.194], [-0.008, 0.769, 19.645], [4.956, 4.185, 21.72], [-0.293, 4.188, 21.718], [7.624, 5.934, 22.818], [2.408, 0.624, 19.047], [6.383, 2.276, 19.003], [5.11, 5.991, 17.533], [1.377, 6.001, 19.176], [6.066, 3.689, 12.316], [3.521, 4.184, 23.244], [4.955, 0.683, 21.722], [8.768, 0.687, 23.246], [5.019, 9.459, 17.564], [1.116, 9.436, 21.236], [3.314, 0.158, 15.649], [8.771, 4.186, 23.244], [10.026, 9.463, 17.917], [2.429, 7.804, 19.483], [9.087, 2.439, 21.428], [0.149, 2.389, 17.572], [0.111, 5.957, 17.583], [7.622, 9.434, 22.82], [9.092, 9.439, 21.43], [3.839, 2.434, 21.431], [6.265, 9.466, 19.14], [8.462, 0.419, 16.239], [6.366, 5.936, 21.235], [9.09, 5.936, 21.425], [2.583, 6.209, 17.535], [9.282, 9.552, 14.978], [5.163, 7.674, 19.611], [9.495, 4.176, 17.535], [7.621, 2.436, 22.821], [3.84, 9.433, 21.428], [6.367, 9.43, 21.237], [6.33, 4.188, 23.191], [1.08, 7.685, 23.188], [3.81, 0.729, 17.572], [1.117, 5.933, 21.232], [9.263, 7.503, 17.795], [0.035, 4.18, 19.527], [3.841, 5.934, 21.428], [-0.295, 0.69, 21.721], [5.058, 0.71, 19.586], [2.905, 2.583, 17.42], [6.889, 2.333, 14.402], [1.17, 9.442, 19.12], [1.47, 2.516, 19.078], [8.772, 7.684, 23.241], [7.59, 0.478, 19.086], [-0.292, 7.685, 21.716], [4.959, 7.683, 21.721], [2.372, 5.933, 22.816], [2.37, 2.435, 22.819], [3.52, 7.683, 23.245], [6.402, 6.037, 19.021], [2.372, 9.432, 22.818], [6.364, 2.434, 21.238], [6.328, 0.685, 23.191], [3.648, 4.546, 17.33], [9.513, 6.992, 11.861], [8.107, 5.616, 18.104], [2.595, 4.307, 19.155], [2.551, 8.227, 12.234], [8.872, 3.272, 13.882], [2.279, 9.102, 17.31], [6.024, 8.271, 13.36], [1.26, 3.083, 12.478], [6.322, 0.416, 15.343], [3.21, 4.88, 12.924], [9.517, 1.046, 13.734], [1.879, 1.357, 14.087], [9.745, 4.316, 15.636], [3.792, 7.736, 17.983], [4.738, 6.768, 14.114], [5.471, 1.849, 17.283], [0.86, 6.218, 15.321]]}, "run_times": ["melt and quench of 2 cells with the learned potential PET-MAD, 64 runs (161 atoms): 2,062 to 7,058 s each on 4 vCPUs (AMD EPYC, Intel Xeon).", "r²SCAN relaxation, 128 runs (161 atoms): 92 to 856 s each on 16 vCPUs (AMD EPYC, Intel Xeon).", "HSE06 single point, 4 runs (161 atoms): 427 to 442 s each on 16 vCPUs (AMD EPYC)."]}